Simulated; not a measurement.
{"formula": "PbTe", "space_group": "Fm-3m", "property": "point defect", "of": {"defect": "Bi on Pb's site"}, "method": {"name": "HSE06 supercell at one k-point, with the atoms held where r²SCAN+rVV10 left them after a search in PBEsol, and corrected for its size", "program": "VASP 6.6.1, with our DFT code for the band gap and the permittivities, and pydefect 0.10.1 for the correction", "known_error": "Twenty donors' levels were 0.13 eV from measured ones on average, but the eight deeper than 0.1 eV were 0.3 off and the worst 1.2."}, "notes": ["Charges from +1 to −1 were calculated, in a supercell of 54 atoms whose images lie 13.8 Å apart. There, at one mean-value k-point, away from Γ, VASP relaxed nine defect structures with PBEsol, and then, with r²SCAN+rVV10, the best at each charge that the defect held. A relaxation stops, often at its first step in the second functional, once it is predicted to gain under 4 meV more in the first or 8 meV in the second, and that gain is counted. One that runs out of steps may have up to 50 meV left. The size correction (after Kumagai and Oba) uses a static permittivity of over 200.", "Only the nearest neighbours are listed, so longer bonds may be left out.", "A shallow level's depth isn't the hybrid's own, since the model takes its mass and permittivity from the study in r²SCAN.", "The remaining notes are on the crystal's structure and ground state.", "The ground state's two gaps alone don't show whether spin–orbit coupling has inverted the bands.", "Without spin–orbit coupling, the gap in r²SCAN+rVV10 of a compound of Pb, Bi or Po can be far wider than the real one, as it is in PbTe and Bi₂Te₃.", "With spin–orbit coupling a gap in r²SCAN+rVV10 is usually too narrow, unless the bands are inverted, so it needn't be nearer the real one than the gap without."], "caution": "Some of these results are doubtful; see the notes after them.", "structure": {"cell": {"a": 6.491}, "sites": [["Pb", "4a", 0, 0, 0], ["Te", "4b", 0.5, 0.5, 0.5]], "relaxed_in": "r²SCAN+rVV10", "starting_structure": "a calculated one from the Materials Project"}, "values": {"host_band_gap_eV": 1.15, "stable_charges": [1, 0], "transition_levels": [{"charges": "+1/0", "above_valence_band_eV": 1.15, "below_conduction_band_eV": 0.0, "kind": "shallow donor"}]}, "ground_state": {"method": "r²SCAN+rVV10", "program": "our DFT code", "energy_above_hull_meV_per_atom": 0, "magnetic_order": "none"}, "notes_on_the_results": {"notes": ["VASP then ran HSE06 on two of the defect's structures and on the perfect cell, with the atoms held. Those are the states that were stable in r²SCAN or might become so, and the hybrid hasn't tested any other charge. The valence-band top is the perfect cell's highest level, moved by r²SCAN's step from its k-point to the true top, and the gap of 1.1 eV is HSE06's by our DFT code. These values leave out spin–orbit coupling, which narrows the ground state's gap by 0.93 eV.", "As the Fermi level rises through the gap, the defect's charge goes from +1 to 0. (+1/0) is shallow: no deeper state of its electron was found, and a hydrogen-like model with a calculated band mass of 0.18 free-electron masses binds it by under 0.01 eV. No negative state was found to be stable in the gap.", "Counting from the valence-band top, the study from r²SCAN+rVV10's energies, in the same gap, has (+1/0) shallow, under 0.01 eV from the conduction-band bottom by a hydrogen-like model.", "At a charge of +1, it has 6 Te at 3.14 to 3.20 Å, where Pb had 6 Te at 3.25 Å.", "In HSE06 some of the charge is in a band at a charge of 0, so that state is left out.", "Spin–orbit coupling is left out, and could move a level in the 6p shell of Bi by half an eV or more, though hardly one in its 6s shell. At a charge of −1 the extra electrons spread widely from each of the search's usual starting structures that settled in PBEsol, whose conduction band lies too low. So three distorted starting structures were relaxed again at a k-point where that band lies 0.48 eV higher. None gave a settled structure with those electrons localised in the gap. A DX centre isn't ruled out.", "These further numbers aren't settled. A state at a charge of 0 isn't counted, since some of the charge is in a band. If it is counted, then by HSE06's own states, at +1 and 0, (+1/0) lies 0.00 eV inside the conduction band. The energy of so spread an electron depends on the cell. At its one k-point, the perfect crystal's lowest empty level lies 0.28 eV above the conduction-band bottom, and the electron gains up to 0.07 eV by exchange with itself.", "The remaining notes are on the crystal's structure and ground state.", "The crystal's relaxation moved far from the starting structure.", "The crystal's relaxation began in space group Pnma with 8 atoms in the primitive cell, and ended within 0.03 Å of the higher symmetry of space group Fm-3m."]}, "run_times": {"this_property": ["Our DFT code, r²SCAN single point, 2 runs (2 atoms): 3 s (8×8×8 k-mesh) and 6 s (5×5×5 k-mesh) on 4 vCPUs (Intel Xeon).", "Our DFT code, r²SCAN single point with band energies, 3 runs (2 atoms): from 3 s (5×5×5 k-mesh, bands at 47 k-points) to 6 s (5×5×5 k-mesh, bands at 13 k-points) on 4 vCPUs, summing to 13 s.", "Our DFT code, HSE06 single point with band energies (2 atoms, 6×6×6 k-mesh, bands at 1 k-point): 8 s on 16 vCPUs (AMD EPYC).", "Our DFT code, r²SCAN DFPT Γ-point phonons, permittivity and Born charges with their ground state (2 atoms, 7×7×7 k-mesh, 11×11×11 k-mesh for the density and further k-points of its own for the field's response): 46 s on 4 vCPUs (AMD EPYC).", "Our DFT code, r²SCAN DFPT Γ-point phonons with their ground state (2 atoms, 11×11×11 k-mesh): 12 s on 4 vCPUs (AMD EPYC).", "pydefect, finite-size charge corrections, 9 runs: 2 to 3 s each on 4 vCPUs (AMD EPYC), summing to 22 s.", "Its runs, timed or not, include those on the perfect crystal, and the semilocal search for the defect's structures."]}}